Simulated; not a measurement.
{"formula": "CaAl", "space_group": "Cmcm", "property": "optical response and colour of a metal", "method": {"name": "r²SCAN", "program": "dft", "known_error": "In our tests on 21 metals, its reflectance near 633 nm missed the measured one by 4 percentage points in the median, but by 19 to 28 in copper, TiN and AuAl₂, and in an earlier test by 38 in VN."}, "notes": ["The spectrum is that of independent particles, without local fields or spin–orbit coupling. The free electrons' damping isn't calculated, but taken as 0.1 eV. The transitions between bands are smeared by 0.1 eV, and their lifetimes, which would smooth peaks and dips, are left out.", "A reflectance is a flat surface's at normal incidence, and the colour is that of its mirror reflection in daylight. They and ε are means over polarisations. The film is free-standing and has that mean ε, and the sunlight is AM1.5G. The sphere is far smaller than the wavelength, and a value for a range is a mean over photon energy.", "The lowest plasmon is taken as the first energy at which ε₁ rises through zero with an ε₂ under 2, or under 5 if that zero is sharp. The strongest peak of energy loss can lie far higher. Over 8 eV ε₁ often grazes zero, so the plasmon can be many eV wide, and another zero could have counted. Its energy hasn't been tested against measurement."], "values": {"unscreened_plasma_energy_of_free_electrons_eV": 4.01, "least_unscreened_plasma_energy_over_polarisations_eV": 3.11, "polarisation_of_plasmon_and_onset": "along c", "lowest_plasmon_eV": 11.7, "interband_onset_eV": null, "reflectance_percent": {"450 nm": 54, "550 nm": 57, "633 nm": 60, "650 nm": 61}, "permittivity_at_633_nm": {"ε1": -5.0, "ε2": 14}, "interband_ε2": {"0.5 eV": 40, "0.75 eV": 20, "1 eV": 20, "1.25 eV": 29, "1.5 eV": 26, "2 eV": 14, "3 eV": 8.5, "5 eV": 5.0}, "plasmonic_quality_−ε1/ε2_at_633_nm": 0.35, "colour_CIELAB": {"L*": 80, "a*": 1, "b*": 3, "C*": 3}, "sunlight_absorbed_by_an_opaque_piece_percent": 40, "daylight_through_a_10_nm_film_percent": 32, "width_of_hyperbolic_range_eV": 0.0, "absorption_of_a_small_sphere_in_water_um2_per_um3": {"400 to 700 nm": 22, "700 to 1350 nm": 4.9}, "mean_interband_ε2_from_800_to_2500_nm": 26}, "structure": {"cell": {"a": 9.465, "b": 7.696, "c": 5.66}, "sites": [["Ca", "8g", 0.1813, 0.3472, 0.25], ["Al", "4a", 0, 0, 0], ["Al", "4c", 0, 0.701, 0.25]], "relaxed_in": "r²SCAN", "starting_structure": "a calculated one from the Alexandria database"}, "ground_state": {"method": "r²SCAN", "program": "dft", "energy_above_hull_meV_per_atom": 25, "magnetic_order": "none"}, "notes_on_the_results": {"notes": ["The free electrons' plasma energy is 4.01 eV (3.1 along a, 4.4 along b and 4.4 along c). The plasmon is given for light polarised along c, where the crystal conducts best. That polarisation's ε₁ first rises through zero at 1.04 eV, but with an ε₂ of 29 that is too damped to count as a plasmon. The lowest zero that is sharp, or has little loss, is the plasmon at 11.70 eV.", "Up to 8 eV, the mean ε₂ of the transitions between bands has a local peak of 29 at 1.3 eV. For light polarised along c, the ε₂ of the transitions between bands is already over 1 at 0.3 eV, the lowest energy that is looked at, so no onset is given. A clear window, in which it stays under 1 just above the plasmon, is looked for only where the plasmon lies under 5 eV.", "At 633 nm, by axis, ε is 5.4 + 17i along a, −7.2 + 9.6i along b and −13 + 16i along c. Depending on the polarisation, it reflects 47% along a, 62% along b and 70% along c, a contrast of 23 points.", "The absorption of a small sphere of it in water has no strong, clear peak between 0.5 and 5 eV, but rises to 108 μm² per μm³ by 5 eV. The sphere's plasmon needs ε₁ near −3.5 and a small ε₂.", "From 1.06 eV to 2.13 eV, ε₁ is negative for one polarisation and positive for another, and that is the widest of several such stretches. But to count as hyperbolic it has to be larger in size than ε₂ in both, and no such range is 0.05 eV wide. Within that stretch it comes nearest at 1.43 eV, where ε is 11 + 20i along a, −16 + 29i along b and −13 + 35i along c.", "The remaining notes are on the crystal's structure and ground state.", "Another structure of this formula, one built by analogy with a form of EuAl, in space group Pmmn, lies 25 meV per atom below the crystal."]}, "run_times": {"this_property": ["r²SCAN single point with independent-particle optics (8 atoms, 288 k-points, 106 bands, k·p interpolation between the k-points): 44 s on 4 vCPUs (AMD EPYC)."]}}